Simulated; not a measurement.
{"formula": "HfIrGe", "space_group": "Pnma", "property": "relaxed structure and formation energy", "method": {"name": "r²SCAN", "program": "dft", "known_error": "On alloys and other crystals with few anions or none in our tests, it missed measured formation enthalpies by 0.05 eV per atom and volumes by 1.5% on average. Its competing phases and elements may have used one too. Put on one zero, their energies agreed within 0.13 meV per atom in nine of ten, but about one magnetic run in fifty ended in another state."}, "notes": ["A learned potential took the relaxation's first steps, and DFT finished it. No distortion of lower symmetry was looked for, except any that an order of spins or orbitals brings, so the crystal may be unstable against one.", "The values with spin–orbit coupling rest on a further run, with no atom moved. All the others leave it out.", "The hull is built from a list of measured and predicted phases of these elements, in the same method. Most of those were relaxed by a learned potential and then loosely by DFT, which in a few left the potential's cell as it was.", "In our tests the cohesive energies of 22 transition metals missed by 0.4 eV per atom on average, and a compound carries its elements' errors in proportion.", "The states at the Fermi level are averaged over about 0.1 eV.", "The formation energy is relative to hcp Hf, fcc Ir and diamond Ge."], "structure": {"cell": {"a": 6.512, "b": 4.022, "c": 7.528}, "sites": [["Hf", "4c", 0.0219, 0.25, 0.1862], ["Ir", "4c", 0.1539, 0.25, 0.5649], ["Ge", "4c", 0.2687, 0.25, 0.8814]], "relaxed_in": "r²SCAN", "before_relaxation": {"source": "a calculated one from the Materials Project", "space_group": "Pnma", "cell": {"a": 6.499, "b": 4.023, "c": 7.529}, "sites": [["Hf", "4c", 0.0223, 0.25, 0.1854], ["Ir", "4c", 0.1557, 0.25, 0.5646], ["Ge", "4c", 0.2692, 0.25, 0.881]]}}, "values": {"formation_energy_eV_per_atom": -0.895, "energy_above_hull_meV_per_atom": 0, "cohesive_energy_eV_per_atom": 6.68, "band_gap_eV": 0.0, "states_at_fermi_level_per_eV_per_atom": 0.58, "unenhanced_sommerfeld_coefficient_mJ_per_K2_per_mol_of_atoms": 1.37, "density_g_per_cm3": 14.93, "volume_Å3_per_atom": 16.43, "magnetic_order": "none", "formation_energy_with_spin_orbit_eV_per_atom": -0.892, "band_gap_with_spin_orbit_eV": 0.0, "states_at_fermi_level_with_spin_orbit_per_eV_per_atom": 0.57, "dimensions_of_bonding": 3, "is_polar": false, "nearest_neighbours_Å": {"Ir–Ge": 2.49, "Hf–Ge": 2.8}, "neighbours": {"Hf": "5 Ge (1 at 2.80, 2 at 2.81 and 2 at 2.84 Å), 6 Ir (3 at 2.98, 1 at 3.05 and 2 at 3.06 Å) and 4 Hf (2 at 3.39 and 2 at 3.46 Å)", "Ir": "4 Ge (2 at 2.49, 1 at 2.50 and 1 at 2.54 Å), 6 Hf (3 at 2.98, 1 at 3.05 and 2 at 3.06 Å) and 2 Ir at 3.00 Å [distorted cuboctahedron]", "Ge": "4 Ir (2 at 2.49, 1 at 2.50 and 1 at 2.54 Å) and 5 Hf (1 at 2.80, 2 at 2.81 and 2 at 2.84 Å)"}, "shortest_distances_of_other_pairs_Å": {"Ge–Ge": 3.81}, "lowest_mixture_of_other_formulas": [{"formula": "Hf4Ir7Ge6", "space_group": "Im-3m", "share_of_atoms": 0.567, "formation_energy_eV_per_atom": -0.786, "structure_is_by_analogy": true}, {"formula": "Hf2IrGe", "space_group": "Pmmn", "share_of_atoms": 0.267, "formation_energy_eV_per_atom": -0.903, "structure_is_from": "our own calculations"}, {"formula": "Hf2IrGe2", "space_group": "P4/mbm", "share_of_atoms": 0.167, "formation_energy_eV_per_atom": -0.777, "structure_is_from": "Alexandria"}], "energy_above_that_mixture_meV_per_atom": -79}, "measured": ["The measured Debye temperature is 301 K, from the normal state's heat capacity, on a polycrystal (Meena et al., Advanced Science, 2025).", "The measured electron–phonon coupling is 0.65, by McMillan's formula from the critical temperature, on a polycrystal (Meena et al., Advanced Science, 2025).", "The measured superconducting critical temperature is about 5.64 K, by resistivity, susceptibility and heat capacity, on a polycrystal (Meena et al., Advanced Science, 2025)."], "notes_on_the_results": {"notes": ["An estimate puts this formula's other structure higher. It rests on a stored DFT result in the DFT code's r²SCAN. The nearest is in space group P-62m, and is estimated to lie about 15 meV per atom higher.", "The relaxed crystal is itself among the listed phases, one from the Materials Project, and the Materials Project or the COD lists a sample in its space group.", "No lower state came from starting with parallel or opposed spins."]}, "run_times": {"relaxation_and_ground_state": ["r²SCAN single point, 9 runs (12 atoms): from 12 s (192 k-points, light settings) to 38 s (168 k-points, spin-polarised, light settings) on 4 vCPUs (AMD EPYC), summing to 3.6 min.", "r²SCAN single point, 3 runs (spin-polarised, light settings): from 13 s (12 atoms, 168 k-points) to 35 s (24 atoms, 96 k-points) on 16 vCPUs (AMD EPYC), summing to 78 s.", "r²SCAN relaxation (12 atoms, 200 k-points, 7 steps): 13 s on 16 vCPUs (AMD EPYC).", "r²SCAN single point with band energies (12 atoms, 224 k-points, bands at 204 k-points): 18 s on 16 vCPUs (AMD EPYC).", "r²SCAN single point with density of states (12 atoms, 108 k-points, 864-point k-mesh for the density of states): 11 s on 16 vCPUs (AMD EPYC).", "r²SCAN+SOC single point with density of states (12 atoms, 108 k-points, 864-point k-mesh for the density of states): 38 s on 16 vCPUs (AMD EPYC).", "Together these used 56 vCPU-minutes."]}}